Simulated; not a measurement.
{"reaction": "GeMe3(NHiPr) → GeMe3 + NHiPr", "what": "Loss of NHiPr from (isopropylamino)trimethylgermane as a radical, in the gas", "ligands": {"Me": "methyl", "NHiPr": "isopropylamido"}, "about": "Each species is calculated as one uncharged molecule in vacuum, in its lowest form found, whatever its form in a real solid, liquid or vapour. Molecules are chosen to fill series, and some have never been made.", "series": ["Loss of NHiPr from MMe3(NHiPr) as a radical, in the gas", "Loss of X from GeMe3X as a radical, in the gas"], "method": {"program": "The DFT code, in Gaussian basis sets, with all electrons and scalar relativity (X2C).", "structures": "Shapes, conformers and spins were searched with the learned potential OrbMol-v2. The lowest few of each spin were then relaxed in PBE0-D3(BJ), which also gave the harmonic vibrations. That used x2c-TZVPPall on C and H, and the energies' basis on other atoms.", "energies": "Single points on those structures, each with a search for lower electronic states, in x2c-TZVPPall (quadruple zeta from K on) with added diffuse functions, and with no counterpoise correction. Open shells are unrestricted, and so is a singlet where that lowers it. Each species has the spin that is lowest in ωB97M-V, which is the main method. ωB97M(2) is a double hybrid.", "CCSD(T)": "On restricted Hartree–Fock orbitals, in x2c-TZVPPall, plus MP2's change on going to x2c-QZVPPall with added diffuse functions. Hf to Hg instead have cc-pwCVTZ-PP and cc-pwCVQZ-PP, with core potentials. The valence is correlated, with any shells just under it, and the rest is frozen. It isn't extrapolated to a complete basis.", "thermal_terms": "An ideal gas at 1 bar, of rigid rotors with PBE0-D3(BJ)'s unscaled harmonic vibrations. The entropy of modes under about 100 cm⁻¹ is damped by Grimme's formula. Only one conformer counts, so entropies and free energies of floppy molecules are rough. All the methods share these terms, and the spin–orbit shift.", "charges_and_bond_orders": "Intrinsic charges and spin populations come from the DFT code's own form of intrinsic atomic orbitals, and bond orders are Wiberg–Mayer indices in similar orbitals.", "spin_orbit_coupling": "Only degenerate radicals' first-order lowering is counted, from their PBE0 orbitals, or for a free atom from the DFT code's built-in PBE atom."}, "check_against_measurements": "This reaction counts as unchecked, as the check had too few cases like it. On 36 measured main-group bond enthalpies (nearly all to H, halogens or alkyls, and none of them to Ga or In), ωB97M-V is off by a mean of 10 kJ/mol (3.1%), and passes the marks that were set beforehand.", "check_of_the_search": "Of 139 random reactions that were searched again, with 2.5 times the effort and other random starts, 0 of 263 species and 2 of 32 saddles came out over 4 kJ/mol lower. The largest fall in a barrier was 41 kJ/mol (13%). The reaction enthalpies moved by a mean of 0.1 kJ/mol (0.04%). That leaves out 1 whose repeat hadn't ended.", "products_less_reactants": {"enthalpy_at_298_K_kJ_per_mol": {"ωB97M-V": 343.5, "PBE0-D3(BJ)": 330.4, "r²SCAN-D4": 317.6, "ωB97M(2)": 353.2, "CCSD(T)": 351.6}, "agreement": "The 5 values agree on its sign. They span 36 kJ/mol, or 10% of ωB97M-V's.", "its_parts_kJ_per_mol": {"ωB97M-V electronic energy": 356.4, "spin–orbit shift": 0.0, "PBE0-D3(BJ) zero-point energy": -14.6, "heating to 298 K": 1.7}, "PBE0-D3(BJ)_entropy_at_298_K_J_per_mol_K": 189, "ωB97M-V_Gibbs_energy_at_1_bar_kJ_per_mol": {"298 K": 287, "500 K": 247, "700 K": 208}, "D3(BJ)_dispersion's_part_of_PBE0's_value_kJ_per_mol": 15.3}, "the_broken_bond_in_PBE0-D3(BJ)": {"ligand": "NHiPr", "distances_Å": {"Ge–N": 1.841}, "bond_order": 0.87, "relaxed_force_constant_N_per_m": 313, "ligand's_intrinsic_charge_e": -0.34, "ligand's_Bader_charge_e": -0.56, "electronic_energy_to_part_the_unrelaxed_fragments_kJ_per_mol": 348, "their_relaxation_afterwards_kJ_per_mol": {"the rest": -1, "the ligand": -5}}, "ceilings_on_the_rate": {"method": "A rough ceiling, as no path was searched: the equilibrium constant, times the rate at which the two products would rejoin if every collision of hard spheres 5 Å across did so, and at most kT/h. A barrier to rejoining, a change of spin or the need to line up makes the real rate lower, perhaps by powers of ten. It's the forward rate alone, in the high-pressure limit, so a small molecule at a reactor's pressure can be far slower, and a surface far faster. The rates aren't checked against measurements, and an error of 10 kJ/mol changes one 8-fold at 300 °C. The methods share their entropies, whose error can be tenfold too, and isn't in the spread.", "200 °C": {"log10_of_the_rate_per_s": {"ωB97M-V": -18.1, "PBE0-D3(BJ)": -16.7, "r²SCAN-D4": -15.2, "ωB97M(2)": -19.2, "CCSD(T)": -19.0}, "spread_across_methods_in_powers_of_ten": 3.9, "in_ωB97M-V": {"set_by": "the products' parting", "ΔH_kJ_per_mol": 342, "log10_of_the_prefactor_of_exp(−ΔH/RT)_per_s": 19.7}}, "300 °C": {"log10_of_the_rate_per_s": {"ωB97M-V": -11.5, "PBE0-D3(BJ)": -10.3, "r²SCAN-D4": -9.1, "ωB97M(2)": -12.4, "CCSD(T)": -12.2}, "spread_across_methods_in_powers_of_ten": 3.2, "in_ωB97M-V": {"set_by": "the products' parting", "ΔH_kJ_per_mol": 341, "log10_of_the_prefactor_of_exp(−ΔH/RT)_per_s": 19.6}}, "400 °C": {"log10_of_the_rate_per_s": {"ωB97M-V": -6.8, "PBE0-D3(BJ)": -5.8, "r²SCAN-D4": -4.8, "ωB97M(2)": -7.6, "CCSD(T)": -7.4}, "spread_across_methods_in_powers_of_ten": 2.8, "in_ωB97M-V": {"set_by": "the products' parting", "ΔH_kJ_per_mol": 340, "log10_of_the_prefactor_of_exp(−ΔH/RT)_per_s": 19.6}}}, "species": [{"species": "GeMe3(NHiPr)", "name": "(isopropylamino)trimethylgermane", "formula": "C6H17GeN", "spin": "singlet", "starts_relaxed": {"by the learned potential": 32, "by DFT, until clearly higher": 3}, "in_PBE0-D3(BJ)": {"bonds_to_the_centre": [{"ligand": "Me", "count": 2, "distances_Å": {"Ge–C": 1.947}, "bond_order": 0.89, "relaxed_force_constant_N_per_m": 260, "ligand's_intrinsic_charge_e": -0.26}, {"ligand": "Me", "count": 1, "distances_Å": {"Ge–C": 1.957}, "bond_order": 0.86, "relaxed_force_constant_N_per_m": 246, "ligand's_intrinsic_charge_e": -0.27}, {"ligand": "NHiPr", "count": 1, "distances_Å": {"Ge–N": 1.841}, "bond_order": 0.87, "relaxed_force_constant_N_per_m": 313, "ligand's_intrinsic_charge_e": -0.34}], "angles_degrees": {"C–Ge–C": [109, 110, 112], "C–Ge–N": [106, 107, 113]}, "centre's_charge_e": {"intrinsic": 1.12, "Bader": 1.77}, "dipole_moment_D": 0.67, "highest_filled_level_eV": -6.19, "orbital_gap_eV": 5.9, "zero_point_energy_kJ_per_mol": 578.2, "entropy_at_298_K_J_per_mol_K": 478, "strongest_harmonic_infrared_bands_[cm⁻¹,km/mol]": [[508, 60], [835, 148], [1199, 74], [3037, 57], [3111, 60]], "atoms_Å": "Ge 0.000 0.000 0.000; C 0.616 0.028 1.846; H -0.228 -0.100 2.524; H 1.328 -0.780 2.024; H 1.111 0.974 2.071; C 1.526 0.312 -1.185; H 1.973 1.285 -0.972; H 1.216 0.294 -2.231; H 2.290 -0.452 -1.036; C -1.388 1.323 -0.316; H -2.242 1.135 0.335; H -1.010 2.326 -0.114; H -1.723 1.288 -1.354; C 0.478 -3.202 -1.709; C -0.031 -2.864 -0.312; C -0.842 -4.019 0.259; N -0.804 -1.634 -0.267; H 1.081 -4.112 -1.707; H 1.081 -2.390 -2.116; H -0.367 -3.365 -2.385; H 0.839 -2.717 0.340; H -0.264 -4.946 0.272; H -1.734 -4.189 -0.350; H -1.168 -3.791 1.274; H -1.535 -1.628 -0.965"}}, {"species": "GeMe3", "name": "trimethylgermanium", "formula": "C3H9Ge", "spin": "doublet", "⟨S²⟩_in_ωB97M-V": 0.751, "starts_relaxed": {"by the learned potential": 16, "by DFT, until clearly higher": 1}, "in_PBE0-D3(BJ)": {"bonds_to_the_centre": [{"ligand": "Me", "count": 3, "distances_Å": {"Ge–C": 1.962}, "bond_order": 0.94, "relaxed_force_constant_N_per_m": 238, "ligand's_intrinsic_charge_e": -0.24}], "angles_degrees": {"C–Ge–C": [110]}, "centre's_charge_e": {"intrinsic": 0.71, "Bader": 1.12}, "centre's_intrinsic_spin_population": 0.85, "dipole_moment_D": 0.63, "highest_filled_level_eV": -5.24, "orbital_gap_eV": 3.33, "zero_point_energy_kJ_per_mol": 285.1, "entropy_at_298_K_J_per_mol_K": 354, "strongest_harmonic_infrared_bands_[cm⁻¹,km/mol]": [[592, 64], [840, 120], [3043, 33], [3132, 24], [3158, 20]], "atoms_Å": "Ge 0.000 0.000 0.000; C 1.305 0.403 -1.408; H 0.815 0.469 -2.379; H 1.784 1.363 -1.193; H 2.074 -0.368 -1.454; C -1.364 1.409 0.058; H -0.885 2.368 0.274; H -2.096 1.201 0.838; H -1.881 1.484 -0.898; C 0.912 -0.106 1.733; H 1.391 0.853 1.950; H 1.676 -0.882 1.718; H 0.201 -0.328 2.529"}}, {"species": "NHiPr", "name": "isopropylaminyl radical", "formula": "C3H8N", "smiles": "CC(C)[NH]", "spin": "doublet", "⟨S²⟩_in_ωB97M-V": 0.754}], "run_times": ["search over shapes, conformers and spins, with the learned potential OrbMol-v2, 3 runs (12 to 25 atoms): 19 to 184 s each on 4 vCPUs (AMD EPYC).", "PBE0-D3(BJ) relaxations and vibrations, in the DFT code (25 atoms): 351 s on 8 vCPUs (AMD EPYC).", "single points in four functionals, with PBE0's charges and bond orders, in the DFT code (25 atoms): 201 s on 8 vCPUs (AMD EPYC).", "PBE0-D3(BJ) relaxations and vibrations, in the DFT code, 2 runs (12 to 13 atoms): 43 to 67 s each on 4 vCPUs (AMD EPYC).", "single points in four functionals, with PBE0's charges and bond orders, in the DFT code, 2 runs (12 to 13 atoms): 61 to 63 s each on 4 vCPUs (AMD EPYC).", "CCSD(T) in a triple-zeta basis, and MP2 in a quadruple-zeta one, in the DFT code (25 atoms): 490 s on 32 vCPUs (AMD EPYC).", "CCSD(T) in a triple-zeta basis, and MP2 in a quadruple-zeta one, in the DFT code (13 atoms): 96 s on 16 vCPUs (AMD EPYC).", "CCSD(T) in a triple-zeta basis, and MP2 in a quadruple-zeta one, in the DFT code (12 atoms): 126 s on 8 vCPUs (AMD EPYC).", "PBE0-D3(BJ) single points of the two unrelaxed fragments, in the DFT code (13 atoms): 8 s on 8 vCPUs (AMD EPYC)."]}